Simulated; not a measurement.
{"formula": "Ca4HgCdPb2", "space_group": "R-3m", "property": "Bader charges", "method": {"name": "r²SCAN, with Bader's analysis of the density", "program": "our DFT code", "known_error": "In our tests on over 100 crystals, our DFT code's and VASP's mean charges of an element differed by 0.01 e in the median, and by about 0.3 e at most, in perchlorates, where our DFT code's match a calculation with all the electrons."}, "notes": ["A Bader charge is not an oxidation state: in a salt it's usually smaller, and in an alloy it also counts how the atoms share the space.", "Our own script averages the atoms' charges, and gives any maximum of the density on a bond between two like atoms of a non-metal or metalloid to those atoms.", "Electrons between the atoms, as in an electride, count as an atom's unless the density has a maximum there.", "The values leave out spin–orbit coupling."], "caution": "The crystal's structure or ground state is in some doubt; see the notes after the results.", "values": {"mean_charges_e": {"Ca": 1.34, "Hg": -1.08, "Cd": -0.85, "Pb": -1.72}, "mean_basin_volumes_Å3": {"Ca": 15.6, "Hg": 37.4, "Cd": 35.6, "Pb": 46.4}}, "structure": {"cell": {"a": 5.447, "c": 26.66}, "sites": [["Ca", "6c", 0, 0, 0.1238], ["Ca", "6c", 0, 0, 0.374], ["Hg", "3a", 0, 0, 0], ["Cd", "3b", 0, 0, 0.5], ["Pb", "6c", 0, 0, 0.249]], "relaxed_in": "r²SCAN", "starting_structure": "a calculated one from the Alexandria database"}, "ground_state": {"method": "r²SCAN", "program": "our DFT code", "energy_above_hull_meV_per_atom": 0, "magnetic_order": "none"}, "notes_on_the_results": {"notes": ["The remaining notes are on the crystal's structure and ground state.", "The ground state's bands, in r²SCAN, touch or overlap only slightly, and that functional can close a real gap.", "Spin–orbit coupling takes the ground state's density of states at the Fermi level from 0.12 to 0.15 per eV per atom."]}, "run_times": {"this_property": ["Our DFT code, r²SCAN single point with Bader charges (8 atoms, 500 k-points): 41 s on 4 vCPUs (Intel Xeon)."]}}